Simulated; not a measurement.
{"formula": "Sr2CaWO6", "space_group": "P2_1/c", "property": "relaxed structure and ground state", "method": {"name": "SCAN", "program": "VASP 6.6.1", "in_general": "The crystal is relaxed with density functional theory in VASP, a plane-wave PAW code, using SCAN, a meta-GGA functional, with spin. DFT starts from a learned potential's guess (PET-MAD or PET-OMat) where that lies near the starting structure, and from the starting structure too where the guess goes far. A few collinear magnetic orders are tried wherever a moment survives, and the relaxation keeps the starting symmetry unless such an order lowers it. All this is at 0 K, for perfectly ordered crystals, without zero-point energy, spin–orbit coupling, a Hubbard U or long-range dispersion forces. VASP gives the energies, forces and stresses, and our own optimiser moves the atoms and the cell, with the stress corrected for the finite cutoff."}, "structure": {"cell": {"a": 5.732, "b": 5.864, "c": 9.978, "beta": 125.12}, "sites": [["Sr", "4e", 0.2393, 0.0447, 0.7485], ["Ca", "2a", 0, 0, 0], ["W", "2d", 0.5, 0, 0.5], ["O", "4e", 0.1901, 0.1848, 0.4612], ["O", "4e", 0.2721, 0.7306, 0.4534], ["O", "4e", 0.3539, 0.0273, 0.2727]], "relaxed_in": "SCAN", "starting_structure": "a measured one from the Crystallography Open Database", "before_relaxation": {"space_group": "P2_1/c", "cell": {"a": 5.8, "b": 5.813, "c": 10.047, "beta": 125.23}, "sites": [["Sr", "4e", 0.2488, 0.0358, 0.7498], ["Ca", "2a", 0, 0, 0], ["W", "2d", 0.5, 0, 0.5], ["O", "4e", 0.181, 0.169, 0.458], ["O", "4e", 0.299, 0.717, 0.46], ["O", "4e", 0.355, 0.018, 0.276]]}}, "values": {"volume_Å3_per_atom": 13.72, "density_g_per_cm3": 5.99, "formation_energy_eV_per_atom": -3.051, "band_gap_eV": 3.58, "least_direct_gap_eV": 3.62, "magnetic_order": "none"}, "measured": ["Measured at 293 K: a = 5.800 Å, b = 5.813 Å, c = 10.047 Å and β = 125.23° (Madariaga et al., Acta Crystallographica B, 2010; COD 2104688). The relaxed volume is 0.9% smaller. In the measured cell, the relaxed fractional coordinates put every atom within 0.16 Å of its measured place."], "notes_on_the_results": {"notes": ["Relaxed Sr₂CaWO₆: space group P2_1/c, 20 atoms in the primitive cell, 13.72 Å³ per atom, 5.99 g/cm³", "Neighbours: Sr has 8 O at 2.50 to 2.88 Å [2 more O at 3.31 to 3.40 Å]. Ca has 6 O (2 at 2.28, 2 at 2.29 and 2 at 2.30 Å) [CaO₆ octahedron]. W has 6 O (4 at 1.92 and 2 at 1.93 Å) [WO₆ octahedron]. O1 has 1 W at 1.92 Å, 1 Ca at 2.29 Å and 3 Sr (1 at 2.51, 1 at 2.79 and 1 at 2.84 Å). O2 has 1 W at 1.93 Å, 1 Ca at 2.30 Å and 3 Sr (1 at 2.53, 1 at 2.76 and 1 at 2.88 Å). O3 has 1 W at 1.92 Å, 1 Ca at 2.28 Å and 2 Sr at 2.50 and 2.57 Å. The shortest Sr–Ca distance is 3.35 Å and Sr–W 3.37 Å.", "DFT ends in this structure both from the starting structure and from a learned potential's guess.", "Formation energy: −3.051 eV per atom, from fcc Sr (space group Fm-3m, ferromagnetic in SCAN, unlike the real metal), fcc Ca (space group Fm-3m), bcc W (space group Im-3m) and O₂ molecules.", "Magnetism: no moments survive from a start with parallel spins.", "Band gap (SCAN): 3.58 eV, indirect, from a point near k = (0.03, 0.37, 0.17) to Γ. The least direct gap is 3.62 eV, at Γ. Here k is in the reciprocal axes of the conventional cell."]}, "run_times": {"this_calculation": ["VASP, SCAN single point, 2 runs (20 atoms, 24 k-points, spin-polarised, light settings): 16 to 67 min each on 4 vCPUs (AMD EPYC).", "VASP, SCAN single point (20 atoms, 72 k-points): 2.4 min on 16 vCPUs (AMD EPYC).", "The learned potential PET-OMat, finite-difference Hessian to precondition DFT's relaxation, 2 runs (20 atoms): 10 to 11 s each on 4 vCPUs (AMD EPYC).", "VASP, SCAN relaxation, 2 runs (20 atoms): 7.3 min (12 k-points, 7 steps) and 7.5 min (24 k-points, 5 steps) on 16 vCPUs (AMD EPYC).", "VASP, SCAN single point with band energies (20 atoms, 36 k-points, bands at 149 k-points): 13 min on 16 vCPUs (AMD EPYC).", "Together these used 14 vCPU-hours."]}}